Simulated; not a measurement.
{"material": "amorphous SiO₂/largely crystalline HfO₂ with an oxide layer of 75% Ca and 25% Nb", "family": "dipole layers between amorphous silica and largely crystalline hafnia", "design": {"dopant": "Nb", "codopant": "Ca", "share": 75}, "added_cations_1e14_per_cm2": {"Ca": 5.44, "Nb": 1.81}, "method": "Learned potentials made this structure. NEP89 quenched the two films, and PET-MAD relaxed them, and then, with every mass set to 25 u, melted the middle of the stack at 5000 K, held it at 3200 K for 4.5 ps, cooled it to 1400 K in 9 ps and then to 100 K, and relaxed it. r²SCAN at 500 eV (PAW, Γ point, dipole correction) then relaxed it for up to 12 steps, towards 0.12 eV/Å. Atoms tagged 0 stayed where the potentials put them, and those tagged 2 moved as one body. The undoped stacks' and crystalline oxides' values were calculated beforehand in the DFT code, with the same PAW files. A threshold shift is the vacuum step of a blank, which is the same stack with a layer of HfO₂, less this stack's.", "check_against_measurements": "This method missed its check: for six elements, differences between mean shifts were 0.32 V off, where 0.25 was allowed and predicting no change gives 0.44. That supports a large change's direction, and not its size. The other quantities are unchecked. No measured shift was compared for Ca. No measured shift was compared for Nb.", "limits": "There is no silicon channel, gate metal or fixed charge, and the layer was put at the interface by hand. The potentials have no explicit long-range electrostatics. PET-MAD's energies favour large dipoles more than r²SCAN's do, so it probably exaggerates differences between layers. The slab's free faces can set its gap. The melt's height is fixed by an assumed volume for each oxide, which the added thickness mostly repeats.", "note": "This is one small glass. Its step scatters from glass to glass by 0.6 to 1.2 V, depending on the layer, so only the mean of many is a prediction. A state's shares are as the DFT code divides it among the atoms, and another division would give other shares.", "zero_of_the_shifts": "The blank only adds HfO₂ to HfO₂, which should shift nothing, yet its vacuum step lies 0.26 ± 0.05 V from that of the stack with no layer, for an unknown cause. So the zero of these shifts is unsure by about that much, and those from the blank were mostly more negative than the measured ones.", "threshold_shift_of_all_cells_V": {"mean": -0.777, "standard_error": 0.077, "cells": 128, "mean_from_the_stack_with_no_layer": -0.513}, "r2SCAN": {"vacuum_step_hafnia_less_silica_eV": 1.408, "slab_gap_eV": 2.8, "highest_filled_state_shares": {"Si": 0.0, "O": 0.95, "Hf": 0.04, "Ca": 0.0, "Nb": 0.0}, "lowest_empty_state_shares": {"Si": 0.29, "O": 0.67, "Hf": 0.0, "Ca": 0.04, "Nb": 0.01}, "threshold_shift_V": -3.24, "largest_force_left_eV_per_angstrom": 0.062, "dopants": {"Ca": {"effective_coordination_number": 4.77, "oxygen_bond_angstrom": 2.326, "share_of_its_oxygens_on_Si": 0.54, "share_of_its_oxygens_on_Hf": 0.46}, "Nb": {"effective_coordination_number": 4.64, "oxygen_bond_angstrom": 1.918, "share_of_its_oxygens_on_Si": 0.3, "share_of_its_oxygens_on_Hf": 0.5}}, "Si_O_Si_bridges": 43, "oxygens_on_one_Si": 10, "O_O_bonds": 0}, "structure_from_the_learned_potentials": {"cell_angstrom": [10.5, 10.5, 29.0], "elements": "Si O O O O Si O Si O O O O O O O O Si O O O O Si Si O Si Si Si Si O O O O O O O O O Si O O O Si Si O O O Si O Si Si Si Si O O Si O O O O O O O Si Si O O Si Si O Si O O Hf O O O Hf O O Hf O Hf Hf Hf O O O Hf Hf Hf O O O O O O O O O O O Hf O Hf Hf O O O Hf Hf O Hf O Hf O O O O O Hf Hf O O O O O Hf O O O O Hf Hf O Hf O O O O O O O Hf Hf O Ca O Ca O O O Ca Ca Ca Nb O O O Ca O O O Nb", "tags": "1111100110011010000000000111011101111111110010011001101101101011000000012121111111212112121212121221222211211111112122222122211122122111222212221111111111111111111", "positions_angstrom": [[2.595, 9.837, 10.983], [6.293, 4.189, 11.859], [8.145, 0.221, 14.932], [2.322, 8.254, 10.97], [3.962, 10.416, 10.357], [8.188, 0.898, 6.827], [1.486, 5.811, 5.179], [3.162, 1.56, 13.123], [1.275, 6.287, 12.254], [5.612, 6.841, 7.175], [10.018, 4.666, 8.438], [8.202, 3.173, 10.3], [8.213, 8.06, 14.962], [2.063, 1.444, 7.799], [8.655, 9.008, 10.318], [3.98, 1.221, 5.85], [5.26, 0.381, 6.421], [0.76, 6.857, 7.494], [5.217, 0.581, 8.021], [10.128, 4.132, 5.931], [8.543, 2.496, 7.154], [6.962, 6.324, 7.974], [1.515, 7.2, 6.088], [6.756, 0.891, 6.015], [4.861, 9.972, 9.129], [2.376, 6.595, 11.071], [9.39, 2.066, 10.639], [8.083, 1.845, 14.732], [9.312, 0.175, 5.853], [5.14, 4.001, 14.287], [8.46, 5.686, 11.427], [3.81, 6.05, 11.266], [3.102, 7.544, 6.301], [9.822, 8.595, 12.378], [4.429, 2.285, 12.425], [2.662, 0.053, 12.463], [6.232, 9.43, 9.759], [0.234, 2.893, 13.24], [1.428, 10.463, 10.085], [10.238, 1.622, 9.283], [6.794, 5.421, 9.39], [5.728, 3.156, 13.054], [1.259, 4.335, 5.892], [4.125, 8.691, 8.436], [1.456, 5.992, 9.77], [7.865, 5.227, 7.108], [2.407, 1.551, 6.168], [7.389, 9.432, 12.803], [7.383, 9.354, 14.485], [0.943, 5.465, 8.315], [9.067, 4.085, 7.187], [7.656, 9.176, 9.082], [6.954, 2.184, 13.538], [0.387, 9.993, 7.718], [8.725, 9.644, 11.867], [1.778, 2.353, 13.328], [1.448, 0.438, 5.472], [8.892, 0.731, 11.468], [0.446, 6.701, 14.714], [7.754, 7.709, 8.406], [10.404, 2.802, 11.656], [8.077, 10.421, 8.173], [7.456, 4.622, 10.725], [1.297, 5.693, 13.832], [0.643, 8.482, 5.535], [5.111, 9.277, 6.096], [0.287, 9.986, 6.094], [4.492, 8.036, 6.979], [2.027, 2.975, 5.435], [0.948, 0.635, 8.719], [1.867, 4.512, 7.395], [0.234, 4.44, 13.688], [8.531, 9.718, 22.283], [8.831, 2.68, 20.115], [4.65, 9.711, 23.769], [6.179, 2.643, 19.901], [10.252, 0.974, 19.674], [8.796, 9.684, 20.181], [1.246, 0.948, 18.088], [2.318, 6.244, 18.528], [0.828, 6.26, 19.895], [5.055, 7.902, 19.759], [0.696, 0.957, 23.38], [2.36, 9.753, 18.497], [7.416, 0.969, 22.0], [3.257, 3.068, 16.4], [5.899, 9.359, 15.162], [5.948, 0.964, 23.393], [4.85, 8.05, 16.375], [3.288, 6.202, 22.289], [3.564, 9.704, 20.128], [1.841, 9.704, 23.807], [8.872, 6.24, 20.115], [4.65, 6.206, 23.771], [6.098, 6.232, 19.784], [1.843, 6.202, 23.808], [9.583, 2.214, 14.152], [7.096, 6.218, 23.821], [1.846, 2.703, 23.807], [3.553, 6.259, 20.184], [4.7, 4.462, 21.806], [0.698, 7.955, 23.384], [4.696, 0.959, 21.808], [0.698, 4.454, 23.383], [2.345, 2.677, 18.42], [0.837, 9.709, 19.9], [4.653, 2.714, 23.762], [3.863, 4.806, 18.073], [7.677, 2.718, 18.287], [10.168, 7.941, 19.678], [2.618, 6.197, 16.438], [5.064, 0.966, 19.708], [3.622, 8.03, 14.154], [10.215, 4.454, 19.653], [9.943, 0.969, 21.796], [1.312, 4.451, 18.222], [9.948, 7.963, 21.8], [4.701, 7.954, 21.811], [9.901, 9.718, 23.754], [5.947, 4.464, 23.395], [8.534, 6.218, 22.289], [6.347, 4.209, 17.992], [7.418, 7.966, 22.003], [7.096, 2.715, 23.815], [7.093, 9.715, 23.812], [8.947, 8.198, 18.03], [5.135, 4.446, 19.634], [6.142, 9.672, 19.955], [2.17, 0.954, 21.992], [9.902, 6.212, 23.762], [9.016, 4.269, 18.082], [8.532, 2.718, 22.285], [3.286, 9.705, 22.29], [0.862, 2.674, 19.891], [7.624, 9.757, 18.526], [1.179, 8.036, 18.043], [9.945, 4.466, 21.8], [2.174, 7.953, 21.999], [7.418, 4.471, 22.005], [2.17, 4.454, 21.994], [3.598, 2.785, 20.043], [9.904, 2.714, 23.756], [5.949, 7.962, 23.398], [3.286, 2.706, 22.285], [3.752, 0.977, 18.176], [10.289, 8.297, 16.134], [2.778, 5.156, 14.172], [4.688, 6.111, 13.255], [5.226, 6.202, 15.738], [6.373, 0.872, 18.026], [3.77, 7.893, 18.189], [7.631, 6.128, 18.131], [9.073, 6.666, 13.51], [5.058, 1.501, 16.264], [2.768, 9.601, 14.611], [6.264, 8.228, 17.786], [3.281, 9.526, 16.413], [8.91, 0.856, 18.172], [9.95, 7.162, 10.588], [1.012, 9.602, 14.759], [7.564, 2.487, 16.094], [3.659, 0.909, 14.512], [3.767, 4.846, 15.994]]}, "structure_after_r2SCAN": {"cell_angstrom": [10.5, 10.5, 29.0], "elements": "Si O O O O Si O Si O O O O O O O O Si O O O O Si Si O Si Si Si Si O O O O O O O O O Si O O O Si Si O O O Si O Si Si Si Si O O Si O O O O O O O Si Si O O Si Si O Si O O Hf O O O Hf O O Hf O Hf Hf Hf O O O Hf Hf Hf O O O O O O O O O O O Hf O Hf Hf O O O Hf Hf O Hf O Hf O O O O O Hf Hf O O O O O Hf O O O O Hf Hf O Hf O O O O O O O Hf Hf O Ca O Ca O O O Ca Ca Ca Nb O O O Ca O O O Nb", "tags": "1111100110011010000000000111011101111111110010011001101101101011000000012121111111212112121212121221222211211111112122222122211122122111222212221111111111111111111", "positions_angstrom": [[2.61, 9.898, 10.97], [6.395, 4.265, 11.769], [8.281, 0.356, 14.843], [2.356, 8.315, 10.86], [3.95, 10.488, 10.297], [8.188, 0.898, 6.827], [1.486, 5.811, 5.179], [3.308, 1.67, 13.035], [1.457, 6.374, 12.222], [5.612, 6.841, 7.175], [10.018, 4.666, 8.438], [8.297, 3.234, 10.258], [8.428, 8.216, 14.885], [2.063, 1.444, 7.799], [8.714, 9.042, 10.293], [3.98, 1.221, 5.85], [5.26, 0.381, 6.421], [0.76, 6.857, 7.494], [5.217, 0.581, 8.021], [10.128, 4.132, 5.931], [8.543, 2.496, 7.154], [6.962, 6.324, 7.974], [1.515, 7.2, 6.088], [6.756, 0.891, 6.015], [4.861, 9.972, 9.129], [2.49, 6.66, 10.99], [9.499, 2.148, 10.586], [8.273, 1.968, 14.585], [9.312, 0.175, 5.853], [5.328, 4.134, 14.156], [8.566, 5.753, 11.387], [3.942, 6.139, 11.059], [3.102, 7.544, 6.301], [9.96, 8.684, 12.339], [4.553, 2.407, 12.298], [2.748, 0.181, 12.391], [6.236, 9.422, 9.753], [0.408, 3.014, 13.096], [1.408, 10.508, 10.1], [10.264, 1.672, 9.196], [6.835, 5.443, 9.377], [5.856, 3.232, 12.951], [1.259, 4.335, 5.892], [4.125, 8.691, 8.436], [1.5, 6.004, 9.744], [7.865, 5.227, 7.108], [2.407, 1.551, 6.168], [7.516, 9.542, 12.726], [7.547, 9.468, 14.4], [0.943, 5.465, 8.315], [9.067, 4.085, 7.187], [7.672, 9.172, 9.094], [7.07, 2.255, 13.44], [0.387, 9.993, 7.718], [8.86, 9.722, 11.82], [1.94, 2.484, 13.216], [1.448, 0.438, 5.472], [9.045, 0.803, 11.404], [0.629, 6.763, 14.694], [7.754, 7.709, 8.406], [10.575, 2.925, 11.505], [8.077, 10.421, 8.173], [7.569, 4.686, 10.688], [1.494, 5.78, 13.798], [0.643, 8.482, 5.535], [5.111, 9.277, 6.096], [0.287, 9.986, 6.094], [4.492, 8.036, 6.979], [2.027, 2.975, 5.435], [0.948, 0.635, 8.719], [1.867, 4.512, 7.395], [0.406, 4.545, 13.592], [9.067, 9.917, 22.091], [9.338, 2.872, 19.909], [5.186, 9.91, 23.577], [6.675, 2.84, 19.708], [10.719, 1.167, 19.474], [9.304, 9.897, 19.973], [1.687, 1.125, 17.886], [2.815, 6.465, 18.352], [1.347, 6.45, 19.718], [5.577, 8.1, 19.607], [1.232, 1.156, 23.188], [2.824, 9.932, 18.35], [7.952, 1.168, 21.808], [3.752, 3.249, 16.26], [6.05, 9.467, 15.018], [6.484, 1.163, 23.201], [5.161, 8.065, 16.294], [3.824, 6.401, 22.097], [4.078, 9.942, 19.959], [2.377, 9.903, 23.615], [9.395, 6.428, 19.907], [5.186, 6.405, 23.578], [6.614, 6.43, 19.631], [2.379, 6.401, 23.616], [9.74, 2.282, 13.923], [7.632, 6.417, 23.629], [2.382, 2.902, 23.614], [4.075, 6.404, 19.985], [5.236, 4.661, 21.613], [1.235, 8.154, 23.192], [5.233, 1.158, 21.616], [1.234, 4.654, 23.191], [2.804, 2.828, 18.222], [1.335, 9.902, 19.728], [5.19, 2.913, 23.57], [4.415, 5.11, 17.813], [8.135, 2.918, 18.118], [10.657, 8.125, 19.496], [3.346, 6.66, 16.248], [5.539, 1.157, 19.521], [3.815, 8.174, 13.685], [10.727, 4.654, 19.449], [10.479, 1.168, 21.604], [1.851, 4.665, 17.981], [10.484, 8.162, 21.608], [5.237, 8.153, 21.619], [10.437, 9.917, 23.562], [6.483, 4.663, 23.203], [9.07, 6.417, 22.097], [6.846, 4.442, 17.825], [7.955, 8.165, 21.811], [7.632, 2.915, 23.623], [7.629, 9.915, 23.62], [9.376, 8.384, 17.868], [5.627, 4.66, 19.453], [6.652, 9.87, 19.782], [2.706, 1.154, 21.8], [10.438, 6.412, 23.57], [9.516, 4.449, 17.882], [9.068, 2.918, 22.092], [3.822, 9.904, 22.098], [1.357, 2.875, 19.678], [8.086, 9.947, 18.346], [1.609, 8.212, 17.855], [10.481, 4.665, 21.607], [2.71, 8.152, 21.807], [7.954, 4.67, 21.812], [2.706, 4.653, 21.802], [4.106, 2.995, 19.798], [10.44, 2.913, 23.564], [6.485, 8.161, 23.206], [3.822, 2.905, 22.093], [4.19, 1.125, 17.984], [10.633, 8.502, 16.006], [2.979, 5.276, 14.139], [4.889, 6.254, 13.042], [5.71, 6.338, 15.383], [6.816, 1.05, 17.837], [4.19, 8.148, 18.136], [8.126, 6.326, 17.973], [9.18, 6.639, 13.604], [5.408, 1.504, 16.104], [3.083, 9.67, 14.451], [6.66, 8.364, 17.604], [3.639, 9.586, 16.234], [9.361, 1.041, 17.966], [10.097, 7.242, 10.655], [1.326, 9.706, 14.587], [7.879, 2.712, 15.92], [3.882, 1.036, 14.387], [4.245, 5.026, 15.827]]}, "run_times": ["melt and quench of 2 cells with the learned potential PET-MAD, 64 runs (163 atoms): 3,437 to 7,328 s each on 4 vCPUs (AMD EPYC).", "r²SCAN relaxation, 128 runs (163 atoms): 124 to 927 s each on 16 vCPUs (AMD EPYC, Intel Xeon).", "HSE06 single point, 4 runs (163 atoms): 582 to 1,084 s each on 16 vCPUs (AMD EPYC, Intel Xeon)."]}